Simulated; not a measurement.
{"formula": "InN", "space_group": "P6_3mc", "property": "point defect", "of": {"defect": "interstitial N"}, "method": {"name": "HSE06 supercell at one k-point, with the atoms relaxed from where r²SCAN left them after a search in PBEsol, and corrected for its size, with r²SCAN's changes of energy in a larger supercell of 140 atoms", "program": "VASP 6.6.1, with our DFT code for the band gap and the permittivities, our DFT code for the step to the valence-band top and the gap's change on relaxing, and pydefect 0.10.1 for the correction", "known_error": "This sort of defect wasn't checked systematically, but donors' levels deeper than 0.1 eV were 0.3 eV from measured ones on average, and anion vacancies' 0.5 eV; those tests had no larger supercell, no relaxation in the hybrid and no host whose gap r²SCAN closes. Any check of this hybrid's levels against measurement, here or in the notes, used r²SCAN's step from the supercell's highest filled level to the valence-band top. None was repeated with the hybrid's own step, which is used here. That step is calculated in our DFT code, and is taken to be the same in VASP."}, "notes": ["Charges from +3 to −3 were calculated, in a supercell of 72 atoms whose images lie 10.6 Å apart. There, at one mean-value k-point, away from Γ, VASP relaxed 30 defect structures with PBEsol, and then, with r²SCAN, the best at each charge that the defect held. A relaxation stops, often at its first step in the second functional, once it is predicted to gain under 4 meV more in the first or 8 meV in the second, and that gain is counted. One that runs out of steps may have up to 50 meV left. The size correction (after Kumagai and Oba) uses a static permittivity of 13.3 to 15.8 by axis, from our DFT code's perturbation theory with r²SCAN. That functional gives this crystal a direct gap of only 0.07 eV, so the permittivity is a rough one, from a coarse k-mesh that avoids the points of high symmetry.", "Each charge's spin was chosen in PBEsol, at a k-point that splits degenerate levels, so a higher one may be the true one. Only the nearest neighbours are listed, so longer bonds may be left out."], "caution": "Some of these results are doubtful; see the notes after them.", "values": {"host_band_gap_eV": 0.67, "stable_charges": [3, 2, 1, 0], "further_charges_may_be_stable": true, "transition_levels": [{"charges": "+3/+2", "above_valence_band_eV": 0.05, "below_conduction_band_eV": 0.62}, {"charges": "+2/+1", "above_valence_band_eV": 0.55, "below_conduction_band_eV": 0.12}, {"charges": "+1/0", "above_valence_band_eV": null, "below_conduction_band_eV": null}]}, "structure": {"cell": {"a": 3.548, "c": 5.722}, "sites": [["In", "2b", "1/3", "2/3", 0], ["N", "2b", "1/3", "2/3", 0.3794]], "relaxed_in": "r²SCAN", "starting_structure": "a measured one from the Crystallography Open Database"}, "ground_state": {"method": "r²SCAN", "program": "our DFT code", "energy_above_hull_meV_per_atom": 0, "magnetic_order": "none"}, "notes_on_the_results": {"notes": ["VASP then relaxed the perfect cell and seven of the defect's structures in HSE06, on the same lattice. The perfect cell's atoms moved by up to 0.01 Å, which gained 0.00 eV, and the defect's structures were given the same moves beforehand. The valence-band top is the perfect cell's highest level, moved by HSE06's own step from its k-point to the true top, and the gap of 0.7 eV is HSE06's by our DFT code. The step from the perfect cell's highest filled level to the valence-band top is 0.17 eV, by two HSE06 runs in our DFT code: the relaxed perfect supercell at its one k-point, and the crystal's own cell on a k-mesh, with its atoms given that part of the supercell's moves which keeps the crystal's symmetry. Having only one k-point shifts that level, usually downwards through the exact exchange, and counting the step from it cancels that error.", "With r²SCAN, VASP also relaxed the states that are stable or nearly so in a larger supercell, of 140 atoms whose images lie 13.6 Å apart, and corrected them likewise. That changed their energies by −0.32 eV at +3, −0.19 eV at +2 and −0.11 eV at +1. HSE06 wasn't run in that cell, and its energies at those charges are given the same changes.", "As the Fermi level rises through the gap, the defect's charge goes from +3 to +2, then +1, then 0. (+3/+2) lies 0.05 eV above the valence-band top and 0.62 eV below the conduction-band bottom. (+2/+1) lies 0.55 eV above the valence-band top and 0.12 eV below the conduction-band bottom. (+1/0) isn't settled: at a charge of 0, a further electron may well be held like the one before it, but this method can't show by how much. It isn't known whether the defect can turn negative.", "Counting from the valence-band top, the study from r²SCAN's energies, in the same gap, has (+3/+2) at 0.11 eV; (+2/+1) at 0.55 eV; (+1/0) not settled. That study's figures are by VASP.", "At a charge of +1, with two unpaired electrons and 77% of the atoms' spin on two N, it has 1 N at 1.28 Å. At a charge of +2, with one unpaired electron and 79% of the atoms' spin on two N, it has 1 N at 1.18 Å. At a charge of +3, it has 1 N at 1.12 Å, and one In atom has moved 0.9 Å away from it.", "The defect's own relaxation in HSE06 gained 0.06 eV at +3, 0.11 eV at +2, 0.03 eV at +1, 0.02 eV at 0, 0.11 eV at −1, 0.01 eV at −2 and 0.03 eV at −3.", "That near the valence-band top, and at so high a charge, (+3/+2) may not lie in the gap at all, given the error of the correction for the cell's size. Not every starting structure settled in the search for a distortion that traps an electron at a charge of +3, so a lower state at a charge of +2 may have been missed.", "These further numbers aren't settled. By HSE06's own states, at +3, +2, +1, 0, −1, −2 and −3, (+1/0) lies 1.28 eV inside the conduction band.", "The remaining notes are on the crystal's structure and ground state.", "In r²SCAN, a gap as narrow as this crystal's is often half the real one, or less."]}, "run_times": {"this_property": ["Our DFT code, r²SCAN single point, 2 runs (4 atoms): 3 s (196 k-points) and 9 s (4,332 k-points) on 4 vCPUs (AMD EPYC).", "Our DFT code, HSE06 single point with band energies, 2 runs (4 atoms, 320 k-points): 15 s (bands at 1 k-point) and 22 s (bands at 3 k-points) on 16 vCPUs (AMD EPYC).", "Our DFT code, r²SCAN single point with band energies (4 atoms, 320 k-points, bands at 4 k-points): 4 s on 4 vCPUs (AMD EPYC).", "Our DFT code, r²SCAN DFPT permittivity and Born charges with their ground state (4 atoms, 144 k-points): 38 s on 4 vCPUs (AMD EPYC).", "Our DFT code, r²SCAN DFPT Γ-point phonons with their ground state (4 atoms, 144 k-points): 2.7 min on 4 vCPUs (AMD EPYC).", "pydefect, finite-size charge corrections, 49 runs: 2 to 5 s each on 4 vCPUs, summing to 1.8 min.", "Our DFT code, HSE06 single point of the perfect supercell for the step to the valence-band top (72 atoms, 1 k-point): 26 s on 16 vCPUs (Intel Xeon).", "Our DFT code, HSE06 single point with band edges, on the relaxed atoms, for the step to the valence-band top (4 atoms, 320 k-points): 11 s on 16 vCPUs (Intel Xeon).", "Our DFT code, HSE06 single point with band edges for the step to the valence-band top (4 atoms, 320 k-points): 10 s on 16 vCPUs (Intel Xeon).", "Its runs, timed or not, include those on the perfect crystal, and the semilocal search for the defect's structures."]}}